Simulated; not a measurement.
{"formula": "Sc6PtAs2", "space_group": "P-62m", "property": "plasma frequency and Fermi velocity", "method": {"name": "r²SCAN", "program": "The DFT code and BoltzTraP2 26.3.1", "known_error": "In our tests on 28 metals, its plasma frequencies missed the measured ones by 13% in the median and were mostly too high, most of all in the magnets Fe and FeSn, at 1.7 and 2.6 times the measured."}, "notes": ["BoltzTraP2 interpolated the bands from 108 irreducible k-points. The sums over the Fermi surface are at 300 K, without spin–orbit coupling. The plasma frequency is Drude's, unscreened. All electrons are taken to have one mean free path λ, which isn't calculated. Correlations that make electrons heavier are left out.", "These are the figures of the magnetic order that is given, and can change much with that order.", "The remaining notes are on the crystal's structure and ground state.", "r²SCAN can give a metal moments that are too large, or that the real one lacks, and can choose the wrong order."], "values": {"plasma_frequency_eV": 2.16, "rms_fermi_velocity_1e5_m_per_s": 2.36, "resistivity_times_mean_free_path_1e-16_ohm_m2": 26.4, "lowest_plasma_frequency_eV": 1.42, "highest_plasma_frequency_eV": 3.16, "resistivity_times_mean_free_path_along_best_axis_1e-16_ohm_m2": 12.7, "resistivity_times_mean_free_path_along_worst_axis_1e-16_ohm_m2": 58.1, "spin_polarisation_of_current_percent": 43}, "structure": {"cell": {"a": 7.404, "c": 3.874}, "sites": [["Sc", "3f", 0.409, 0, 0], ["Sc", "3g", 0.7472, 0, 0.5], ["Pt", "1a", 0, 0, 0], ["As", "2d", "1/3", "2/3", 0.5]], "relaxed_in": "r²SCAN", "starting_structure": "a calculated one from the Alexandria database"}, "ground_state": {"method": "r²SCAN", "program": "dft", "energy_above_hull_meV_per_atom": 31, "magnetic_order": "ferromagnetic"}, "notes_on_the_results": {"notes": ["The plasma frequency is 1.42 eV in the ab plane and 3.16 along c, with a root mean square of 2.16.", "The resistivity times λ is 58.1 × 10⁻¹⁶ Ω m² in the ab plane and 12.7 along c, with a harmonic mean of 26.4.", "The mean plasma frequency is 1.83 eV for the majority spin and 1.15 eV for the minority spin, which add in squares. In these sums the two spins have 0.53 and 0.12 states per eV and atom, with root-mean-square velocities of 2.22 and 2.90 × 10⁵ m/s. With one relaxation time, the current's spin polarisation is 43%, in favour of the majority spin."]}, "run_times": {"this_property": ["r²SCAN single point with band energies, 3 runs (9 atoms, 624 k-points, spin-polarised): from 19 s (bands at 56 k-points) to 51 s (bands at 320 k-points) on 16 vCPUs (AMD EPYC), summing to 98 s.", "BoltzTraP2, band interpolation and Boltzmann transport, 2 runs (9 atoms, 13 bands): 5 s (56 irreducible k-points) and 6 s (108 irreducible k-points) on 4 vCPUs (AMD EPYC).", "Together these used 27 vCPU-minutes."]}}